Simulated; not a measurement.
{"formula": "Ba5Cr3O12F", "space_group": "P6_3", "property": "effective masses", "method": {"name": "r²SCAN+U without spin–orbit coupling or phonons, as the bare bands' conductivity masses, averaged over each edge's carriers at 300 K", "program": "The DFT code and BoltzTraP2 26.3.1"}, "notes": ["A carrier's mass is the harmonic mean over directions.", "The distance to the next band is the least at one k-point, among the states within 0.1 eV of the edge.", "A density-of-states mass is that of one band with both spins which would hold as many carriers.", "The moments are held in their order, which a real crystal may have lost at 300 K. Another order, even of nearly the same energy, can halve or double a heavy mass.", "Values are capped at 50 mₑ. A heavier mass is only rough, and the interpolation's noise can make it far too light.", "These masses can depend strongly on the U, and with the same U two codes differed by a quarter in one of our tests. Real carriers in such a crystal may hop as small polarons, which are left out.", "Coordinates of k are in the reciprocal axes of the conventional cell.", "The remaining notes are on the crystal's structure and ground state.", "r²SCAN+U can choose the wrong magnetic order, or give one to a crystal that really has none.", "With a U, an order of the d orbitals can distort a crystal far more than it really does."], "caution": "Some of these results are doubtful; see the notes after them.", "structure": {"cell": {"a": 10.4, "c": 7.867}, "sites": [["Ba", "2b", "1/3", "2/3", 0], ["Ba", "2b", "1/3", "2/3", 0.5002], ["Ba", "6c", 0.0153, 0.2554, 0.253], ["Cr", "6c", 0.0334, 0.4018, 0.7539], ["O", "6c", 0.085, 0.34, 0.5815], ["O", "6c", 0.0969, 0.3564, 0.929], ["O", "6c", 0.1259, 0.5907, 0.7496], ["O", "6c", 0.1547, 0.6758, 0.2527], ["F", "2a", 0, 0, 0.2779]], "relaxed_in": "r²SCAN+U (U = 1 eV on Cr)", "starting_structure": "a calculated one from the Materials Project"}, "values": {"electron_mass_mₑ": 28, "electron_masses_by_direction_mₑ": {"in the ab plane": "over 50", "along c": 13}, "electron_density_of_states_mass_mₑ": 14, "effective_density_of_conduction_states_at_300_K_per_cm3": 1.3e+21, "conduction_bottom_at": "near k = (0.17, 0.17, 0.3)", "distance_to_the_next_conduction_band_of_its_spin_eV": 0.0, "distance_to_the_conduction_bottom_of_the_other_spin_eV": 0.83, "hole_mass_mₑ": 37, "hole_masses_by_direction_mₑ": {"in the ab plane": 28, "along c": "over 50"}, "hole_density_of_states_mass_mₑ": 13, "effective_density_of_valence_states_at_300_K_per_cm3": 1.1e+21, "valence_top_at": "K", "distance_to_the_next_valence_band_of_its_spin_eV": 0.0, "distance_to_the_valence_top_of_the_other_spin_eV": 2.42}, "ground_state": {"method": "r²SCAN+U", "program": "dft", "energy_above_hull_meV_per_atom": 0, "magnetic_order": "ferromagnetic", "kind_of_order_is_decided_in_this_method": false}, "notes_on_the_results": {"notes": ["Electrons, whose edge lies at a point near k = (0.17, 0.17, 0.3): 69 mₑ in the ab plane and 12.9 along c, with a harmonic mean of 28.2. Their density-of-states mass, that of one band with both spins which would hold as many carriers as all their valleys do, is 13.9 mₑ. At the edge's own wavevector, the next band of its spin lies 0.07 eV higher. Among the states within 0.1 eV of the edge, that vertical distance falls to zero. The other spin's edge lies about 0.83 eV higher.", "Holes, whose edge lies at K: 27.7 mₑ in the ab plane and 110 along c, with a harmonic mean of 36.8. Their density-of-states mass, that of one band with both spins which would hold as many carriers as all their valleys do, is 12.7 mₑ. At the edge's own wavevector, the next band of its spin lies 0.04 eV lower. Among the states within 0.1 eV of the edge, that vertical distance falls to zero. The other spin's edge lies about 2.42 eV lower.", "HSE06 puts the conduction bottom at Γ, so the electrons' masses may differ from these.", "The gap of these bands, 0.64 eV, is well under HSE06's, 2.39, but HSE06 can overstate the gaps of such compounds, so either may be the nearer.", "The remaining notes are on the crystal's structure and ground state.", "The crystal's relaxation began in space group P6_3/m with 42 atoms in the primitive cell, and didn't keep that symmetry.", "The magnetic order is undecided, since the lowest states are too close to rank with confidence.", "In our tests on oxides of tetravalent or pentavalent Cr, so narrow a gap in r²SCAN with a U was typically a quarter of HSE06's. So it may be several times too narrow, though the only one that we could set against measurement was too wide."], "on_the_method": {"known_error": "We have no test on magnets or on bands as narrow as its electrons' and holes', whose masses depend strongly on the functional and the U, and whose real carriers often hop as small polarons."}}, "run_times": {"this_property": ["r²SCAN+U single point with band energies, 6 runs (42 atoms, 80 k-points, spin-polarised): from 35 s (bands at 1 k-point) to 7.2 min (bands at 320 k-points) on 16 vCPUs (AMD EPYC), summing to 19 min.", "BoltzTraP2, band interpolation and Boltzmann transport (42 atoms, 12 bands, 71 irreducible k-points): 4 s on 4 vCPUs (AMD EPYC).", "Together these used 4.9 vCPU-hours."]}}